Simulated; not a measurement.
{"title": "On bare α-MoO₃(010), MoF₆ hands one F to one Mo atom, while the rest of it bonds to an O atom", "sort": "barrier of a ligand's transfer to an oxide", "process": "A model of a step in thermal atomic layer etching. Materials and reagents are varied systematically, so this pair needn't be a known or workable etch.", "equation": "O* + MoF₆ → O–MoF₅* + F*", "notation": "A star marks what is bound to the surface. Each gas is the one written molecule, though some would condense or form dimers, as those of Al and Ga do strongly.", "surface": "bare α-MoO₃(010). The reacting atom is one of the top Mo atoms, chosen for its low coordination. It starts with 6 O as neighbours. Only paths that hand the ligand to that atom were searched.", "series": [{"series": "On oxides, MoF₆ hands one F to a metal atom, while the rest of it bonds to an O atom", "what_changes": "the surface", "here": "bare α-MoO₃(010)"}, {"series": "On bare α-MoO₃(010), a reagent hands one F to one Mo atom, while the rest of it bonds to an O atom", "what_changes": "the reagent", "here": "MoF₆"}], "method": {"slab": "The slab was cut from the bulk crystal, with one double layer of octahedra, of which the lower Mo and two in three of their O are held. For this record DFT relaxed all but the 27 held atoms of the slab's 72 (Mo₁₈O₅₄), in a periodic cell of 11.04 by 11.71 Å at 90° (1.29 nm²) that is 22.5 Å high.", "dft": "Plane-wave PAW DFT, with a cutoff of 570 eV (around which the plane waves fade out), the Γ point alone, Gaussian smearing of 0.02 eV and a dipole correction. Each gas is one molecule in a box, at the same cutoff. Structures were converged on r²SCAN+rVV10's own forces, to 0.03 eV/Å unless a doubt says otherwise, by our optimiser, in which a learned potential only chooses the next point. Each energy is then a single point with a search for lower electronic states, magnetic ones included. The values in HSE06-D3(BJ), rev-vdW-DF2, RPBE and ωB97M-V are such single points on r²SCAN+rVV10's structures, and not those methods' own minima or saddles. RPBE has no dispersion term, so can put a state that dispersion binds, as it does a large adsorbed molecule, far too high.", "search": "Paths were searched with the potential PET-MAD (PET-MAD-S 1.6, learned from r²SCAN without spin), with D3(BJ) added. From 48 choices of reacting atoms it relaxed 301 poses with the bonds half made, tried to climb from 50 of them to saddles, and drove the bonds from 20 other starts, and found 16 paths, repeats included. The choices were of these sorts: Mo goes to a terminal O of the same Mo atom; Mo goes to a bridging O of the same Mo atom; Mo goes to a terminal O that isn't bonded to that Mo atom; Mo goes to a bridging O that isn't bonded to that Mo atom. 2 of the lowest paths were then tried in DFT. The record gives one that runs downhill from the gas if there is one, and otherwise the lowest, preferring those without side reactions. Each saddle has a negative curvature in DFT, and was followed down on both sides. A lower path, or another reaction altogether, may exist. Any barrier between the gas and the path's start wasn't searched for in DFT.", "zero_point_terms": "They are harmonic, from the vibrations of 14 atoms at and around the reacting bonds, with all the others held.", "warnings": "The optimiser's points go through the program's interface for dynamics, which can warn of a trajectory's energy whenever the search jumps to an unrelated structure. A real change of electronic state at a given structure shows against its single point, and is then listed as a doubt."}, "known_errors": ["This sort of step hasn't been checked against measurements on surfaces.", "A search with twice the effort and another seed led DFT to a highest saddle or a product over 0.1 eV lower in 8 of 28 repeated cases (by up to 1.19 eV), and to another sort of outcome in 3. On bare oxides alone, it found a lower one in 4 of 7. A finer k-mesh changed 14 cases' energies by 0.003 eV on average (0.4% of their mean size), and by at most 0.01.", "Molecules and crystals passed our check of the changes between like cases, against measured or tabulated enthalpies, which include the vibrations that these energies lack. r²SCAN+rVV10's mean errors, with their shares of the enthalpies' mean size, were 0.17 eV (5%) for 19 sublimations of halides, 0.10 eV (9%) for 13 gaseous dimers and adducts, 0.31 eV (33%) for 9 gas reactions that each exchange two to four F for Cl (half of it from InF₃ alone) and 0.33 eV (35%) for 4 reactions that form gaseous acetylacetonates. In the first two groups its values mostly lie above the enthalpies. On r²SCAN+rVV10's structures the four shares were 4, 8, 50 and 52% in HSE06-D3(BJ); 11, 10, 39 and 46% in rev-vdW-DF2; 43, 42, 41 and 53% in RPBE; 4, 5, 35 and 24% in ωB97M-V.", "Energies are electronic ones, extrapolated to no smearing, with no zero-point, thermal or entropy terms and no spin–orbit coupling. They hold for this slab and coverage, and the slab's size wasn't varied for this case.", "Products in which the halogen has also taken the site of one of the surface's O weren't sought, so the series leave out the few that turned up. "], "doubts": ["The face's indices are those of the setting Pbnm. The slab is one sheet, which is too thin for a step that removes Mo.", "Some of these results are doubtful; see the notes after them."], "reacting_bonds": {"site_and_mechanism": "Mo goes to a terminal O of the same Mo atom", "bonds_to_form": ["F76–Mo55", "Mo73–O64"], "bonds_to_break": ["Mo73–F76"], "bonds_free_to_break_or_stay": ["O64–Mo55"]}, "outcome": "Two saddles were found on the path.", "values": [{"quantity": "barrier", "definition": "The energy of saddle 2 less that of the path's start. It's the path's largest rise from a minimum to a later saddle.", "eV": {"r²SCAN+rVV10": 1.0, "HSE06-D3(BJ)": 1.17, "rev-vdW-DF2": 1.08, "RPBE": 1.5, "ωB97M-V": 1.21}, "agreement": "The slab's 4 methods with dispersion span 0.21 eV, or 21% of r²SCAN+rVV10's value.", "zero_point_term_to_add_eV": {"r²SCAN+rVV10": 0.01}}, {"quantity": "saddle's energy from the gas", "definition": "The energy of saddle 2 less that of the reactants apart. It's negative where the saddle lies below the gas's level.", "eV": {"r²SCAN+rVV10": 0.59, "HSE06-D3(BJ)": 0.8, "rev-vdW-DF2": 0.85, "RPBE": 1.87, "ωB97M-V": 0.84}, "agreement": "The slab's 4 methods with dispersion agree on the sign, and span 0.26 eV, or 44% of r²SCAN+rVV10's value. RPBE, without dispersion, has the same sign as r²SCAN+rVV10.", "zero_point_term_to_add_eV": {"r²SCAN+rVV10": 0.03}}, {"quantity": "reverse barrier", "definition": "The energy of saddle 2 less that of the path's end. It's the largest such rise on the way back from the path's end.", "eV": {"r²SCAN+rVV10": 0.37, "HSE06-D3(BJ)": 0.34, "rev-vdW-DF2": 0.38, "RPBE": 0.3, "ωB97M-V": 0.35}, "agreement": "The slab's 4 methods with dispersion span 0.04 eV, or 11% of r²SCAN+rVV10's value.", "zero_point_term_to_add_eV": {"r²SCAN+rVV10": 0.0}}, {"quantity": "largest rise", "definition": "Each method's own largest rise from one state to a later one, between the reactants and the products, among the states that it calculated. In r²SCAN+rVV10 it's from the path's start to saddle 2.", "eV": {"r²SCAN+rVV10": 1.0, "HSE06-D3(BJ)": 1.17, "rev-vdW-DF2": 1.08, "RPBE": 1.87, "ωB97M-V": 1.21}, "agreement": "The slab's 4 methods with dispersion span 0.21 eV, or 21% of r²SCAN+rVV10's value.", "zero_point_term_to_add_eV": {"r²SCAN+rVV10": 0.01}}, {"quantity": "adsorption energy", "definition": "The energy of the path's start less that of the reactants apart. It's negative where the gas binds, before it reacts. Only places near the reacting sites were searched.", "eV": {"r²SCAN+rVV10": -0.4, "HSE06-D3(BJ)": -0.37, "rev-vdW-DF2": -0.23, "RPBE": 0.36, "ωB97M-V": -0.37}, "agreement": "The slab's 4 methods with dispersion agree on the sign, and span 0.17 eV, or 42% of r²SCAN+rVV10's value. RPBE, without dispersion, has the opposite sign to r²SCAN+rVV10.", "zero_point_term_to_add_eV": {"r²SCAN+rVV10": 0.02}}, {"quantity": "reaction energy", "definition": "The energy of the path's end less that of the reactants apart. It's negative where the step releases energy. The product is the minimum in which this path ends, and may not be the lowest.", "eV": {"r²SCAN+rVV10": 0.22, "HSE06-D3(BJ)": 0.47, "rev-vdW-DF2": 0.48, "RPBE": 1.56, "ωB97M-V": 0.49}, "agreement": "The slab's 4 methods with dispersion agree on the sign, and span 0.27 eV, or 123% of r²SCAN+rVV10's value. RPBE, without dispersion, has the same sign as r²SCAN+rVV10.", "zero_point_term_to_add_eV": {"r²SCAN+rVV10": 0.03}}], "rate_constants": {"about": "log₁₀ of rates in s⁻¹ over one saddle at one site, by harmonic transition-state theory. Each takes its method's energies, and r²SCAN+rVV10's quantum vibrations of the atoms that the zero-point terms cover, with those under 50 cm⁻¹ raised to that. The spread is that of the methods with dispersion. It isn't the whole error, since tunnelling, other paths, anharmonic motion and the other atoms' entropy are left out. None is given where a barrier is too low for the theory, or from a molecule that the method binds by under 3kT. They haven't been checked against measurements, and aren't rates of growth or etching.", "tables": [{"of": "From the gas over saddle 2. It's for a free site and an ideal gas at 1 Torr, and holds while adsorbed molecules mostly desorb again. None is given where they would mostly fill the site.", "rates": [{"celsius": 150, "log10_per_second": {"r²SCAN+rVV10": -7.2, "HSE06-D3(BJ)": -9.7, "rev-vdW-DF2": -10.3, "RPBE": -22.3, "ωB97M-V": -10.1}, "spread_in_decades": 3.1}, {"celsius": 250, "log10_per_second": {"r²SCAN+rVV10": -5.7, "HSE06-D3(BJ)": -7.7, "rev-vdW-DF2": -8.2, "RPBE": -17.9, "ωB97M-V": -8.1}, "spread_in_decades": 2.5}, {"celsius": 350, "log10_per_second": {"r²SCAN+rVV10": -4.6, "HSE06-D3(BJ)": -6.3, "rev-vdW-DF2": -6.7, "RPBE": -14.9, "ωB97M-V": -6.6}, "spread_in_decades": 2.1}]}, {"of": "From the path's start over saddle 2. The molecule can desorb instead, so this doesn't rank gases by how readily they react.", "rates": [{"celsius": 150, "log10_per_second": {"r²SCAN+rVV10": -0.4, "HSE06-D3(BJ)": -2.4, "rev-vdW-DF2": -1.4, "RPBE": null, "ωB97M-V": -3.0}, "spread_in_decades": 2.6}, {"celsius": 250, "log10_per_second": {"r²SCAN+rVV10": 1.8, "HSE06-D3(BJ)": 0.2, "rev-vdW-DF2": 1.0, "RPBE": null, "ωB97M-V": -0.2}, "spread_in_decades": 2.0}, {"celsius": 350, "log10_per_second": {"r²SCAN+rVV10": 3.4, "HSE06-D3(BJ)": 2.0, "rev-vdW-DF2": 2.7, "RPBE": null, "ωB97M-V": 1.6}, "spread_in_decades": 1.8}]}, {"of": "Backwards from the path's end over saddle 2.", "rates": [{"celsius": 150, "log10_per_second": {"r²SCAN+rVV10": 7.9, "HSE06-D3(BJ)": 8.4, "rev-vdW-DF2": 7.9, "RPBE": 8.8, "ωB97M-V": 8.2}, "spread_in_decades": 0.5}, {"celsius": 250, "log10_per_second": {"r²SCAN+rVV10": 8.8, "HSE06-D3(BJ)": 9.1, "rev-vdW-DF2": 8.7, "RPBE": 9.4, "ωB97M-V": 9.0}, "spread_in_decades": 0.4}, {"celsius": 350, "log10_per_second": {"r²SCAN+rVV10": 9.4, "HSE06-D3(BJ)": 9.7, "rev-vdW-DF2": 9.3, "RPBE": 9.9, "ωB97M-V": 9.5}, "spread_in_decades": 0.4}]}]}, "notes": ["Where two minima follow each other on the path, the saddle between them wasn't located. They can differ in conformation or in bonding.", "A separate search over sites and conformers found no product of this equation alone that lies more than 0.05 eV below this path's.", "HSE06-D3(BJ)'s values are less sure, since the program warned of the surface before the step, the path's start, saddle 1, saddle 2 and the path's end (dispersion reference change).", "D3's coefficients for Mo switch near these structures, by a step of about 0.15 eV for each such atom, so HSE06-D3(BJ)'s values, and any that build on them, are less sure."], "states": {"about": "All of these are r²SCAN+rVV10's, unless a key names another method. An atom's number is its place in the cell, and a bonded neighbour is any atom within about 1.3 times the sum of the covalent radii, which at a saddle can be a mere contact. Energies count from the surface before the step, with any arriving gas far away. An imaginary wavenumber is from DFT's curvature along a direction that the optimiser's model gave, so its size is a lower limit. A slab's gap and edges are those of the whole thin slab at its k-points, surface states and underside included, so they aren't the material's own. Where a molecule has no bound empty level, its LUMO is a state of its box. The dipole is the whole cell's, and is positive where its positive end is on top.", "in_order": [{"state": "the surface before the step", "is": "a minimum", "lengths_Å": {"O64–Mo55": 1.67}, "bonded_neighbours_Å": {"Mo55": "O64 1.67, O46 1.75, O37 1.93, O43 1.94, O48 2.18, O28 2.40", "O64": "Mo55 1.67"}, "bader_charges_e": {"Mo55": 2.8, "O64": -0.71}, "gap_eV": {"r²SCAN+rVV10": 2.68, "HSE06-D3(BJ)": 3.66}, "band_edges_from_the_vacuum_eV": {"r²SCAN+rVV10": {"highest_filled": -9.24, "lowest_empty": -6.57}, "HSE06-D3(BJ)": {"highest_filled": -9.99, "lowest_empty": -6.33}}, "dipole_e_Å": 0.03}, {"state": "the arriving gas", "is": "a molecule of MoF₆", "lengths_Å": {"Mo73–F76": 1.83}, "bonded_neighbours_Å": {"Mo73": "F76 1.83, F79 1.83, F78 1.83, F74 1.83, F77 1.83, F75 1.83", "F76": "Mo73 1.83"}, "bader_charges_e": {"Mo73": 3.25, "F76": -0.54}, "homo_lumo_gap_eV": {"r²SCAN+rVV10": 4.87, "HSE06-D3(BJ)": 6.23}}, {"state": "the path's start", "is": "a minimum", "energy_eV": -0.4, "lengths_Å": {"F76–Mo55": 4.39, "Mo73–O64": 3.63, "Mo73–F76": 1.83, "O64–Mo55": 1.67}, "bonded_neighbours_Å": {"Mo55": "O64 1.67, O46 1.75, O43 1.93, O37 1.93, O48 2.19, O28 2.40", "O64": "Mo55 1.67", "Mo73": "F77 1.82, F74 1.83, F79 1.83, F76 1.83, F75 1.83, F78 1.85", "F76": "Mo73 1.83"}, "bader_charges_e": {"Mo55": 2.81, "O64": -0.71, "Mo73": 3.25, "F76": -0.54, "sum over the atoms from the gas": -0.02}, "gap_eV": {"r²SCAN+rVV10": 2.68, "HSE06-D3(BJ)": 3.66}, "dipole_e_Å": 0.11}, {"state": "intermediate 1", "is": "a minimum", "energy_eV": 0.01, "lengths_Å": {"F76–Mo55": 3.36, "Mo73–O64": 2.56, "Mo73–F76": 1.86, "O64–Mo55": 1.68}}, {"state": "saddle 1", "is": "a saddle", "energy_eV": 0.36, "lengths_Å": {"F76–Mo55": 2.36, "Mo73–O64": 2.18, "Mo73–F76": 2.02, "O64–Mo55": 1.74}, "angles_deg": {"Mo73–F76–Mo55": 103, "O64–Mo55–F76": 68, "F76–Mo73–O64": 67, "Mo55–O64–Mo73": 122}, "imaginary_wavenumber_per_cm": 92, "bonded_neighbours_Å": {"Mo55": "O46 1.73, O64 1.74, O37 1.89, O43 1.98, O48 2.19, O28 2.36, F76 2.36", "O64": "Mo55 1.74, Mo73 2.18", "Mo73": "F78 1.83, F79 1.83, F74 1.83, F75 1.84, F77 1.85, F76 2.02, O64 2.18", "F76": "Mo73 2.02, Mo55 2.36"}, "bader_charges_e": {"Mo55": 2.86, "O64": -0.86, "Mo73": 3.18, "F76": -0.67, "sum over the atoms from the gas": -0.11}, "gap_eV": {"r²SCAN+rVV10": 2.63, "HSE06-D3(BJ)": 3.6}, "dipole_e_Å": -0.05}, {"state": "intermediate 2", "is": "a minimum", "energy_eV": 0.32, "lengths_Å": {"F76–Mo55": 2.11, "Mo73–O64": 2.05, "Mo73–F76": 2.15, "O64–Mo55": 1.8}}, {"state": "saddle 2", "is": "a saddle", "energy_eV": 0.59, "lengths_Å": {"F76–Mo55": 1.94, "Mo73–O64": 1.91, "Mo73–F76": 2.81, "O64–Mo55": 1.87}, "angles_deg": {"Mo73–F76–Mo55": 93, "O64–Mo55–F76": 75, "F76–Mo73–O64": 55, "Mo55–O64–Mo73": 136}, "imaginary_wavenumber_per_cm": 85, "bonded_neighbours_Å": {"Mo55": "O46 1.71, O64 1.87, O37 1.92, O43 2.07, O48 2.15, O28 2.36, F76 1.94", "O64": "Mo55 1.87, Mo73 1.91", "Mo73": "F79 1.82, F78 1.83, F75 1.84, F77 1.84, F74 1.84, O64 1.91", "F76": "Mo55 1.94"}, "bader_charges_e": {"Mo55": 2.9, "O64": -0.95, "Mo73": 3.18, "F76": -0.64, "sum over the atoms from the gas": -0.13}, "gap_eV": {"r²SCAN+rVV10": 2.62, "HSE06-D3(BJ)": 3.59}, "dipole_e_Å": -0.01}, {"state": "the path's end", "is": "a minimum", "energy_eV": 0.22, "lengths_Å": {"F76–Mo55": 1.9, "Mo73–O64": 1.86, "Mo73–F76": 3.22, "O64–Mo55": 1.92}, "bonded_neighbours_Å": {"Mo55": "O46 1.71, O64 1.92, O37 1.92, O43 2.07, O48 2.14, O28 2.37, F76 1.90", "O64": "Mo73 1.86, Mo55 1.92", "Mo73": "F78 1.83, F79 1.83, F75 1.83, F74 1.85, F77 1.85, O64 1.86", "F76": "Mo55 1.90"}, "bader_charges_e": {"Mo55": 2.92, "O64": -0.95, "Mo73": 3.18, "F76": -0.59, "sum over the atoms from the gas": -0.19}, "gap_eV": {"r²SCAN+rVV10": 2.61, "HSE06-D3(BJ)": 3.58}, "dipole_e_Å": -0.15}]}, "structures": {"about": "Positions in Å of the reacting groups and the atoms that hold them, with the vacuum along +z. The minima and saddles are r²SCAN+rVV10's. The slab is periodic in its plane, so two bonded atoms may be printed a cell apart.", "the path's start": "O28 0.91 -0.01 8.19; O37 2.76 -0.02 10.03; O43 -0.92 -0.01 10.07; O46 0.93 2.01 10.34; O48 0.91 -1.89 10.30; Mo55 0.92 0.28 10.56; O64 0.97 0.09 12.22; Mo73 -0.92 2.09 14.59; F74 -0.92 0.26 14.58; F75 -2.75 2.09 14.58; F76 0.90 2.09 14.57; F77 -0.92 2.09 16.42; F78 -0.93 2.09 12.75; F79 -0.92 3.92 14.58", "saddle 1": "O28 0.92 0.01 8.23; O37 2.74 -0.05 10.07; O43 -0.91 -0.01 9.95; O46 0.82 1.99 10.32; O48 0.91 -1.88 10.24; Mo55 0.95 0.28 10.58; O64 0.43 -0.14 12.18; Mo73 1.58 0.43 13.95; F74 0.42 -0.86 14.51; F75 1.40 0.85 15.73; F76 2.31 1.24 12.25; F77 2.51 -1.05 13.33; F78 0.41 1.81 13.70; F79 3.25 1.02 14.39", "saddle 2": "O28 0.92 0.00 8.26; O37 2.78 -0.06 9.94; O43 -0.93 0.00 9.94; O46 0.79 1.94 10.20; O48 0.93 -1.84 10.33; Mo55 1.01 0.29 10.60; O64 0.09 -0.12 12.17; Mo73 0.50 -0.13 14.04; F74 -0.69 -1.53 14.03; F75 0.02 -0.19 15.81; F76 2.19 0.87 12.02; F77 1.81 -1.38 13.65; F78 -0.37 1.47 13.94; F79 1.95 0.80 14.65", "the path's end": "O28 0.92 -0.01 8.27; O37 2.78 -0.06 9.92; O43 -0.92 -0.01 9.98; O46 0.80 1.94 10.17; O48 0.93 -1.82 10.46; Mo55 1.02 0.31 10.61; O64 0.06 0.05 12.25; Mo73 0.17 -0.63 13.97; F74 -0.88 -2.07 13.46; F75 0.45 -1.45 15.59; F76 2.21 0.85 11.98; F77 1.71 -1.50 13.42; F78 -1.34 0.21 14.58; F79 1.14 0.81 14.55"}, "notes_on_the_results": {"doubts": ["Intermediate 1 lies 0.42 eV above the path's start. No path up to it was converged, so a higher saddle may lie there.", "The highest saddle lies 0.7 eV above the top of the potential's best path. Either the potential is that far off here, or DFT has lost a lower route."]}, "run_times": ["search for a molecule's low forms with the learned potential OrbMol-v2 (7 atoms): 17 s on 8 vCPUs (Intel Xeon).", "search for the step's paths with the learned potential PET-MAD and D3(BJ) (79 atoms): 4,973 s on 16 vCPUs (Intel Xeon).", "r²SCAN+rVV10 relaxation, with the learned potential PET-MAD choosing the steps, 11 runs (72 to 79 atoms): 46 to 645 s each on 16 vCPUs (AMD EPYC, Intel Xeon).", "r²SCAN+rVV10 single point, with a search for lower electronic states, 16 runs (72 to 79 atoms): 60 to 214 s each on 16 vCPUs (AMD EPYC, Intel Xeon).", "r²SCAN+rVV10 relaxation of a molecule in the DFT code, with the learned potential PET-MAD choosing the steps (7 atoms): 23 s on 8 vCPUs (AMD EPYC).", "r²SCAN+rVV10 single point of a molecule in the DFT code, with a search for lower electronic states (7 atoms): 30 s on 8 vCPUs (AMD EPYC).", "r²SCAN+rVV10 search for saddles and their ends in the DFT code, with the learned potential PET-MAD choosing the steps (79 atoms): 9,249 s on 16 vCPUs (Intel Xeon).", "search for the lowest product with the learned potential PET-MAD and D3(BJ) (79 atoms): 437 s on 16 vCPUs (AMD EPYC).", "rev-vdW-DF2 single point of a molecule in the DFT code, with a search for lower electronic states (7 atoms): 23 s on 8 vCPUs (Intel Xeon).", "RPBE single point of a molecule in the DFT code, with a search for lower electronic states (7 atoms): 14 s on 8 vCPUs (Intel Xeon).", "HSE06-D3(BJ) single point of a molecule in the DFT code, with a search for lower electronic states (7 atoms): 9 s on one H200.", "ωB97M-V single point of a molecule in the DFT code, with a search for lower electronic states (7 atoms): 81 s on 16 vCPUs (Intel Xeon).", "rev-vdW-DF2 single point, with a search for lower electronic states (72 atoms): 43 s on 16 vCPUs (AMD EPYC).", "RPBE single point, with a search for lower electronic states (72 atoms): 26 s on 16 vCPUs (AMD EPYC).", "HSE06-D3(BJ) single point, with a search for lower electronic states (72 atoms): 15 s on one H200.", "ωB97M-V single point, with a search for lower electronic states (72 atoms): 29 s on one H100.", "rev-vdW-DF2 single points on 4 structures in the DFT code, with a search for lower electronic states (79 atoms): 182 s on 16 vCPUs (Intel Xeon).", "RPBE single points on 4 structures in the DFT code, with a search for lower electronic states (79 atoms): 165 s on 16 vCPUs (Intel Xeon).", "HSE06-D3(BJ) single points on 4 structures in the DFT code, with a search for lower electronic states (79 atoms): 1,269 s on 16 vCPUs (AMD EPYC).", "ωB97M-V single points on 4 structures in the DFT code, with a search for lower electronic states (79 atoms): 2,478 s on 16 vCPUs (AMD EPYC).", "r²SCAN+rVV10 force constants by finite differences in the DFT code, 5 runs (72 to 79 atoms): 285 to 1,147 s each on 16 vCPUs (AMD EPYC, AMD EPYC 9R45, Intel Xeon).", "r²SCAN+rVV10 force constants by finite differences in the DFT code (7 atoms): 143 s on 8 vCPUs (AMD EPYC)."]}